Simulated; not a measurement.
{"formula": "Sr6CoRu2O12", "space_group": "C2/m", "property": "Bader charges", "method": {"name": "r²SCAN+U (U = 2.3 eV on Co), with Bader's analysis of the density", "program": "our DFT code", "known_error": "In our tests on over 100 crystals, our DFT code's and VASP's mean charges of an element differed by 0.01 e in the median, and by about 0.3 e at most, in perchlorates, where our DFT code's match a calculation with all the electrons."}, "notes": ["Sites are numbered by element in the order of the structure's list, and are given only where an element's atoms differ by 0.05 e or more.", "A Bader charge is not an oxidation state: in a salt it's usually smaller, and in an alloy it also counts how the atoms share the space.", "Our own script averages the atoms' charges, and gives any maximum of the density on a bond between two like atoms of a non-metal or metalloid to those atoms.", "The remaining notes are on the crystal's structure and ground state.", "r²SCAN+U can choose the wrong magnetic order, or give one to a crystal that really has none."], "caution": "The crystal's structure or ground state is in some doubt; see the notes after the results.", "values": {"mean_charges_e": {"Sr": 1.6, "Co": 1.45, "Ru": 2.06, "O": -1.26}, "charges_of_unlike_sites_e": {"O1": -1.18, "O2": -1.45, "O3": -1.3, "O4": -1.28, "O5": -1.19}, "mean_basin_volumes_Å3": {"Sr": 16.5, "Co": 8.1, "Ru": 9.5, "O": 13.6}}, "structure": {"cell": {"a": 16.597, "b": 5.543, "c": 6.872, "beta": 113.74}, "sites": [["Sr", "4i", 0.1128, 0, 0.7102], ["Sr", "4i", 0.208, 0, 0.2898], ["Sr", "4i", 0.4515, 0, 0.7124], ["Co", "2a", 0, 0, 0], ["Ru", "4i", 0.3337, 0, 0.0008], ["O", "4e", 0.25, 0.25, 0], ["O", "4i", 0.0559, 0, 0.3296], ["O", "4i", 0.2806, 0, 0.6825], ["O", "4i", 0.3858, 0, 0.3172], ["O", "8j", 0.0865, 0.2584, -0.0001]], "relaxed_in": "r²SCAN+U (U = 2.3 eV on Co)", "starting_structure": "a guess, made by putting other elements into another crystal's structure, and relaxing or resizing it with learned potentials"}, "ground_state": {"method": "r²SCAN+U", "program": "our DFT code", "energy_above_hull_meV_per_atom": 0, "magnetic_order": "antiferromagnetic"}, "notes_on_the_results": {"notes": ["The remaining notes are on the crystal's structure and ground state.", "The crystal has moments on Ru, which has no U, and in our tests on such compounds the gap in r²SCAN+U was typically a third of HSE06's.", "The ground state leaves out spin–orbit coupling, which is strong on Ru, and can change or remove the moments, and with them the order and any gap."]}, "run_times": {"this_property": ["Our DFT code, r²SCAN+U single point with Bader charges (42 atoms, 80 k-points, spin-polarised): 79 s on 16 vCPUs (AMD EPYC)."]}}